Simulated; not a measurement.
{"formula": "V4GaAsN2", "space_group": "P-6m2", "property": "electric field gradients and quadrupole couplings", "method": {"name": "r²SCAN", "program": "dft", "known_error": "In our tests on 74 crystals, none a known magnet or with a U, 83 quadrupole couplings lay typically 10% from the measured ones, but small ones can be far off, and in four salts with nearly degenerate d orbitals Fe's Mössbauer splittings were mostly 1.6 to 3 times too large."}, "notes": ["The gradients are for atoms at rest. Vzz is the tensor's principal value of largest size. A coupling is the size of eQVzz/h, for the isotope's tabulated quadrupole moment Q (Stone, IAEA, INDC(NDS)-0833, 2021). A site's number counts its element's sites in the structure's order.", "The gradients are those of the magnetic state, whose order, uneven filling of the orbitals or slight distortion can give a site a gradient or an asymmetry that the structure's symmetry forbids. Where it makes a site's atoms differ, the largest is given. An NQR line leaves out the hyperfine field of that order, which would split it.", "The remaining notes are on the crystal's structure and ground state.", "r²SCAN can give a metal moments that are too large, or that the real one lacks, and can choose the wrong order."], "caution": "Some of these results are doubtful; see the notes after them.", "structure": {"cell": {"a": 3.015, "c": 12.026}, "sites": [["V", "2g", 0, 0, 0.3448], ["V", "2h", "1/3", "2/3", 0.1733], ["Ga", "1a", 0, 0, 0], ["As", "1d", "1/3", "2/3", 0.5], ["N", "2i", "2/3", "1/3", 0.2576]], "relaxed_in": "r²SCAN", "starting_structure": "a calculated one from the Open Quantum Materials Database"}, "values": {"sites": {"V1": {"Vzz_1e21_V_per_m2": -1.16, "asymmetry": 0.0, "isotope": "51V", "quadrupole_coupling_size_MHz": 1.46, "highest_NQR_line_MHz": 0.313}, "V2": {"Vzz_1e21_V_per_m2": -0.4, "asymmetry": 0.0, "isotope": "51V", "quadrupole_coupling_size_MHz": 0.504, "highest_NQR_line_MHz": 0.108}, "Ga": {"Vzz_1e21_V_per_m2": -14.5, "asymmetry": 0.0, "isotope": "69Ga", "quadrupole_coupling_size_MHz": 60.1, "highest_NQR_line_MHz": 30.1}, "As": {"Vzz_1e21_V_per_m2": -11.9, "asymmetry": 0.0, "Vzz_axis": "along c", "isotope": "75As", "quadrupole_coupling_size_MHz": 89.1, "highest_NQR_line_MHz": 44.6}, "N": {"Vzz_1e21_V_per_m2": 0.1, "asymmetry": 0.0, "isotope": "14N", "quadrupole_coupling_size_MHz": 0.048, "highest_NQR_line_MHz": 0.036}}}, "ground_state": {"method": "r²SCAN", "program": "dft", "energy_above_hull_meV_per_atom": 95, "magnetic_order": "ferrimagnetic", "kind_of_order_is_decided_in_this_method": false}, "notes_on_the_results": {"notes": ["By Löwdin's projections, As's p orbital along the axis of Vzz holds 1.38 electrons, and the two across it 1.17 each on average. These counts move charge from anions to cations, so they compare only between sites with like neighbours, and to about 0.03 electron. In our tests such counts followed large changes of a gradient, but not always those of about 10%.", "At V1, V2, Ga and N, a coarser mesh of k-points may change the gradient by up to a quarter, or by 0.04 × 10²¹ V/m² where it is small.", "The remaining notes are on the crystal's structure and ground state.", "The magnetic order is undecided, since the lowest states are too close to rank with confidence."]}, "run_times": {"this_property": ["r²SCAN single point with electric field gradients, 2 runs (8 atoms, spin-polarised): 69 s (2,646 k-points) and 1.7 min (5,103 k-points) on 16 vCPUs (Intel Xeon).", "r²SCAN single point (8 atoms, 1,024 k-points, spin-polarised): 1.8 min on 4 vCPUs (Intel Xeon).", "Together these used 53 vCPU-minutes."]}}